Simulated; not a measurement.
{"formula": "NbCo6Al5", "space_group": "Cmmm", "property": "plasma frequency and Fermi velocity", "method": {"name": "r²SCAN", "program": "The DFT code and BoltzTraP2 26.3.1", "known_error": "In our tests on 28 metals, its plasma frequencies missed the measured ones by 13% in the median and were mostly too high, most of all in the magnets Fe and FeSn, at 1.7 and 2.6 times the measured."}, "notes": ["BoltzTraP2 interpolated the bands from 240 irreducible k-points. The sums over the Fermi surface are at 300 K, without spin–orbit coupling. The plasma frequency is Drude's, unscreened. All electrons are taken to have one mean free path λ, which isn't calculated. Correlations that make electrons heavier are left out.", "These are the figures of the magnetic order that is given, and can change much with that order.", "The remaining notes are on the crystal's structure and ground state.", "r²SCAN puts the magnetic metals Cr, Fe and Co too low in energy beside many of their compounds, so one that has been made can seem unstable, most of all where that element is among its competing phases.", "r²SCAN can give a metal moments that are too large, or that the real one lacks, and can choose the wrong order."], "structure": {"cell": {"a": 4.118, "b": 12.365, "c": 5.672}, "sites": [["Nb", "2a", 0, 0, 0], ["Co", "4l", 0, 0.5, 0.2537], ["Co", "8n", 0, 0.1671, 0.2528], ["Al", "2d", 0, 0, 0.5], ["Al", "4i", 0, 0.3303, 0], ["Al", "4j", 0, 0.3333, 0.5]], "relaxed_in": "r²SCAN", "starting_structure": "a calculated one from the Alexandria database"}, "values": {"plasma_frequency_eV": 3.72, "rms_fermi_velocity_1e5_m_per_s": 4.31, "resistivity_times_mean_free_path_1e-16_ohm_m2": 16.9, "lowest_plasma_frequency_eV": 1.53, "highest_plasma_frequency_eV": 4.55, "resistivity_times_mean_free_path_along_best_axis_1e-16_ohm_m2": 11.8, "resistivity_times_mean_free_path_along_worst_axis_1e-16_ohm_m2": 79.5}, "ground_state": {"method": "r²SCAN", "program": "dft", "energy_above_hull_meV_per_atom": 39, "magnetic_order": "antiferromagnetic"}, "notes_on_the_results": {"notes": ["The plasma frequency is 4.55 eV along a, 4.29 along b and 1.53 along c, with a root mean square of 3.72. On their own k-mesh, these sums have 0.34 states per eV and atom at the Fermi level.", "The resistivity times λ is 11.8 × 10⁻¹⁶ Ω m² along a, 12.6 along b and 79.5 along c, with a harmonic mean of 16.9."]}, "run_times": {"this_property": ["r²SCAN single point with band energies, 3 runs (12 atoms, 576 k-points, spin-polarised): from 26 s (bands at 99 k-points) to 45 s (bands at 320 k-points) on 16 vCPUs (AMD EPYC), summing to 1.8 min.", "BoltzTraP2, band interpolation and Boltzmann transport, 2 runs (12 atoms, 10 bands): 5 s (99 irreducible k-points) and 6 s (240 irreducible k-points) on 4 vCPUs (AMD EPYC).", "Together these used 29 vCPU-minutes."]}}